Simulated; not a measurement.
{"property": "the formation energy and dipole of a step, from a vicinal face", "crystal": "bcc Mo", "terrace": "(211)", "step": "the step along [01-1] (that of faces tilted towards (111))", "vicinal_face": "(433)", "PBEsol_sizes_ang": {"terraces' width": 6.32, "step's period": 4.42, "step's height": 1.28}, "series": ["The step along [01-1] (that of faces tilted towards (111)) on Mo(211), by the terraces' width", "The step along [01-1] (that of faces tilted towards (111)) between (211) terraces, on the (433) faces of bcc crystals, by the crystal"], "method": "Plane-wave PAW DFT in VASP 6.6.1, in r²SCAN+rVV10, PBEsol, RPBE and LDA, with the dataset Mo_pv (made for PBE), a cutoff of 400 eV and 0.3 eV of first-order Methfessel–Paxton smearing, from which the energies are extrapolated to none. In rVV10, b is 11.95. PBEsol relaxed the atoms, keeping their symmetry, until no force passed 0.004 eV/Å, with rough real-space projectors and 32 k-points in the whole zone. Each method's energy is a single point on that structure, stretched to the method's own bulk lattice, on 135 k-points in PBEsol and as dense a mesh in the others. Each slab's energy includes a small correction for the truncation of its Ewald sum. The runs have no spin. There is no spin–orbit, zero-point or thermal term. No reconstruction was tried, though some real faces and edges have one.", "definitions": "A vicinal face is a regular staircase of terraces and steps, each one layer high. The step's energy is the face's energy less that of its terraces, for each period or length of step, so it includes the steps' interaction at this spacing. The terraces' part is read from a straight line through the energies of relaxed flat slabs of 6 to 20 layers, whose single points have 910 k-points, at as many Mo atoms for the area projected on the terrace. That fit, and the mean that gives the terrace's work function, weight the thicker slabs more. No rotation maps this terrace onto itself, so of two steps that descend opposite ways along its mirror line, only the sum of the energies is free of convention. Each one's own depends on our counting the terraces' area by perpendicular projection. The dipole is the fall in the work function from the flat terrace's, times the face's area for each period of step and the vacuum's permittivity, and is positive with its positive end outward. Each slab was cut from the bulk crystal with a centre of inversion, so that its two faces are alike, and no atom is held. Lengths are in Å, and atoms are listed from the outermost in. Neighbours are those within 3.25 Å as cut. An atom's move and the mean change in its distances to them are from the slab as cut. Its d centre is the mean energy of its filled d states, relative to the Fermi level.", "known_errors": "This method missed our check against 13 measured step energies, some of which are free energies at high temperature. r²SCAN+rVV10's median error was 17% (PBEsol 11%, LDA 14%, RPBE 41%), within our mark of 20%, but only 61% of clearly different pairs came in the right order, where we asked for 80%. Its eight values on Cu, Ag, Pt and Pb were all within 20%, and two on TiN(100) within 31%. On Nb(110) it was five times the measured value, whose surface probably held oxygen. Its dipoles were 28% under the measured one on Cu(111), and 76% under on Pt(111). In PBEsol tests, steps' energies on Cu(111), Cu(100), Ru(0001), Mo(110) and Ir(111) stayed within ±1.5% in slabs 16 to 24 Å thick. Al's were up to 17% higher at 18 Å than at 24 Å with a denser k-mesh and wider smearing, and their dipoles were up to 3.5 times as large, or of the other sign. From 24 to 36 Å, four of Al's then stayed within ±3%, though their dipoles still moved by 10 to 28%. One on Ir(110) varied by ±9% from 18 to 30 Å, one on Pb(100) by ±10% from 18 to 24 Å, and one on Pb(111) by ±13% from 18 to 36 Å. On wide terraces of Cu and Ag, a k-mesh 1.7 times as dense each way moved them by 1 to 3%. Relaxing in each method moved those on Cu, Ru, Mo and TiN(100) by at most 0.5%. None of 13 steps found a lower structure when shaken in a cell twice as long.", "step_energy_meV_per_period": {"r²SCAN+rVV10": 317, "PBEsol": 308, "RPBE": 268, "LDA": 319}, "step_energy_meV_per_ang": {"r²SCAN+rVV10": 71.1, "PBEsol": 69.6, "RPBE": 59.8, "LDA": 72.5}, "agreement": "The methods agree on its sign, and their range is 17% of their mean.", "changes_in_PBEsol's_energy_per_period_in_numerical_checks": {"a slab about 13 Å thick in place of 18": "+28 meV (9%)", "a k-mesh about 1.25 times as coarse each way": "+0 meV (0%)", "the two flat slabs of the nearest thicknesses in place of the line through all": "-11 meV (3%)"}, "trial_with_spin": "In r²SCAN+rVV10, on the relaxation's k-mesh and begun with 1 μB on each transition-metal atom, the thinner slab kept no moment over 0.05 μB.", "vicinal_face's_surface_energy_J_per_m2": {"r²SCAN+rVV10": 3.598, "PBEsol": 3.391, "RPBE": 2.839, "LDA": 3.495}, "vicinal_face's_work_function_eV": {"r²SCAN+rVV10": 4.03, "PBEsol": 4.02, "RPBE": 3.77, "LDA": 4.23}, "step_dipole_debye_per_period": {"r²SCAN+rVV10": 0.123, "PBEsol": 0.122, "RPBE": 0.116, "LDA": 0.121}, "change_in_PBEsol's_dipole_on_the_thinner_slab": "-0.029 debye (23%)", "in_PBEsol": {"missing_neighbours_per_period_beyond_the_terraces'": 1.33, "estimate_from_the_terrace's_energy_and_square_roots_of_neighbour_counts_meV_per_period": 461, "fall_in_the_step's_energy_by_relaxation_meV_per_period": 139, "slab": {"face": "(433)", "atoms": {"Mo": 33}, "thickness_in_the_terrace's_layers": 14.1, "cell_ang": [[4.424, 0.0, 0.0], [2.212, 6.449, 0.0], [0.0, 0.0, 29.2]], "upper_face's_atoms_that_lack_neighbours": ["Mo at 4.42 3.78 22.91; 7 neighbours; moved by +0.00 -0.01 -0.27; bonds -4.6%; d centre -2.08 eV", "Mo at 4.42 1.14 22.48; 8 neighbours; moved by +0.00 +0.00 -0.17; bonds -3.2%; d centre -2.20 eV", "Mo at 2.21 4.89 22.03; 10 neighbours; moved by +0.00 -0.04 -0.08; bonds -1.9%; d centre -2.56 eV", "Mo at 2.21 2.24 21.58; 12 neighbours; moved by +0.00 -0.03 +0.01; bonds -1.5%; d centre -2.66 eV", "Mo at 4.42 6.09 21.13; 13 neighbours; moved by +0.00 +0.02 +0.09; bonds -0.8%; d centre -2.62 eV"]}}, "terrace's_surface_energy_J_per_m2": {"r²SCAN+rVV10": 3.491, "PBEsol": 3.283, "RPBE": 2.747, "LDA": 3.381}, "terrace's_work_function_eV": {"r²SCAN+rVV10": 4.19, "PBEsol": 4.18, "RPBE": 3.92, "LDA": 4.39}, "bulk_lattices_ang": {"r²SCAN+rVV10": {"a": 3.149}, "PBEsol": {"a": 3.128}, "RPBE": {"a": 3.174}, "LDA": {"a": 3.113}}, "run_times": ["r²SCAN+rVV10 fit of a bulk lattice, in VASP (1 atoms): 108 s on 16 vCPUs (AMD EPYC).", "PBEsol fit of a bulk lattice, in VASP (1 atoms): 34 s on 16 vCPUs (AMD EPYC).", "RPBE fit of a bulk lattice, in VASP (1 atoms): 27 s on 16 vCPUs (Intel Xeon).", "LDA fit of a bulk lattice, in VASP (1 atoms): 26 s on 16 vCPUs (Intel Xeon).", "PBEsol relaxation of a slab, in VASP (33 atoms): 504 s on 32 vCPUs (Intel Xeon).", "r²SCAN+rVV10 single point of a slab, in VASP (33 atoms): 1,824 s on 32 vCPUs (AMD EPYC).", "PBEsol relaxation of a slab, in VASP, 16 runs (6 to 24 atoms): 292 to 5,462 s each on 16 vCPUs (AMD EPYC, Intel Xeon).", "r²SCAN+rVV10 single point of a slab, in VASP, 16 runs (6 to 24 atoms): 474 to 6,709 s each on 16 vCPUs (AMD EPYC).", "PBEsol single point of a slab, in VASP, 2 runs (33 atoms): 804 to 888 s each on 32 vCPUs (AMD EPYC).", "PBEsol single point of a slab, in VASP, 19 runs (6 to 24 atoms): 242 to 5,190 s each on 16 vCPUs (AMD EPYC).", "RPBE single point of a slab, in VASP (33 atoms): 716 s on 32 vCPUs (AMD EPYC).", "RPBE single point of a slab, in VASP, 16 runs (6 to 20 atoms): 222 to 4,113 s each on 16 vCPUs (AMD EPYC).", "LDA single point of a slab, in VASP (33 atoms): 744 s on 32 vCPUs (AMD EPYC).", "LDA single point of a slab, in VASP, 18 runs (6 to 20 atoms): 207 to 3,438 s each on 16 vCPUs (AMD EPYC, Intel Xeon)."]}